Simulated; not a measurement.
{"formula": "PbSnO3", "space_group": "Fd-3m", "property": "Mössbauer parameters", "of": {"nucleus": "119Sn"}, "method": {"name": "r²SCAN", "program": "dft", "known_error": "In our tests its isomer shifts missed 27 measured ones by 0.12 mm/s on average, and its splittings were typically a quarter off, and too large for tin(II)."}, "notes": ["The parameters are for atoms at rest. Velocities are for the γ ray of 23.87 keV. The splitting has the sign of eQVzz, for the excited level's tabulated quadrupole moment Q of −132 mb (Stone, IAEA, INDC(NDS)-0833, 2021).", "The isomer shift is against CaSnO₃ or SnO₂, from the density at the nucleus by a straight line that is fitted to the measured shifts of 27 sites. How well it ranks similar crystals hasn't been tested.", "Spin–orbit coupling is left out, which can move the gradients at and beside Pb and Sn. In our tests it moved some heavy elements' by next to nothing, and Bi's in Bi₂Se₃ by over half.", "The remaining notes are on the crystal's structure and ground state.", "A real form can lie above another if it is made at high pressure or temperature. DFT can also misrank two forms, as r²SCAN puts rutile above anatase, and hcp Co above bcc."], "caution": "The crystal's structure or ground state is in some doubt; see the notes after the results.", "structure": {"origin_choice": 2, "cell": {"a": 10.621}, "sites": [["Pb", "16c", 0, 0, 0], ["Sn", "16d", 0.5, 0.5, 0.5], ["O", "48f", 0.42, 0.125, 0.125]], "relaxed_in": "r²SCAN", "starting_structure": "a calculated one from the Materials Project"}, "values": {"sites": {"Sn": {"isomer_shift_mm_per_s": 0.12, "quadrupole_splitting_mm_per_s": -0.53, "Vzz_1e21_V_per_m2": 6.37, "asymmetry": 0, "Vzz_axis": "along ⟨111⟩"}}}, "ground_state": {"method": "r²SCAN", "program": "dft", "energy_above_hull_meV_per_atom": 179, "magnetic_order": "none"}, "notes_on_the_results": {"notes": ["By Löwdin's projections, Sn's valence shell holds 0.83 s and 1.48 p electrons, of which the p orbital along the axis of Vzz holds 0.47 electrons, and the two across it 0.50 each on average. These counts move charge from anions to cations, so they compare only between sites with like neighbours, and to about 0.03 electron. In our tests an imbalance of under 0.2 electron followed the gradient poorly. In a few test crystals an s electron was worth about +3.6 mm/s of shift, and a p electron −0.4.", "The remaining notes are on the crystal's structure and ground state.", "Another structure of this formula, one from OQMD in space group R-3, lies 159 meV per atom below the crystal."]}, "run_times": {"this_property": ["r²SCAN single point with electric field gradients (20 atoms, 9×9×9 k-mesh): 8 s on 16 vCPUs (AMD EPYC).", "r²SCAN single point with electric field gradients (20 atoms, 7×7×7 k-mesh): 8 s on 4 vCPUs (AMD EPYC).", "r²SCAN single point (20 atoms, 7×7×7 k-mesh): 12 s on 4 vCPUs (AMD EPYC).", "Together these used 3.5 vCPU-minutes."]}}